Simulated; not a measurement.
{"formula": "B3N3H3Br3", "space_group": "Pnma", "property": "phonon spectrum", "method": {"name": "harmonic phonons by finite displacements in r²SCAN+rVV10", "program": "The DFT code for the forces and phonopy 4.13 for the dynamical matrices, with our own scripts for the force constants, their interpolation and the sums", "known_error": "In our tests of r²SCAN on insulators without moments, the highest optical frequency at Γ, without any longitudinal shift, was typically 1.3% from the measured one (91 crystals) and the entropy at 298 K 1.2% (62), with nine in ten within about 6 and 4%, but one soft polar mode was 30% too low. Those tests had phonopy's usual interpolation, and not this one, which hasn't been tested against measurement. It's least sure for the softest sound waves, which it can make too stiff or too soft, and so for the displacements, above all in layers, chains or molecules."}, "notes": ["The force constants are from frozen waves at 8 distinct wavevectors, on a superlattice that is at least 8 Å across.", "The LO–TO splitting is from Born charges and ε∞ found by perturbation theory with r²SCAN.", "The optical frequencies at Γ are without the shift of the longitudinal modes.", "The sums over the modes are given whether or not the crystal survives to each temperature, and leave out anharmonicity and thermal expansion.", "The low modes, which move whole molecules or free atoms against one another, weren't tested against measurement.", "An instability between the calculated wavevectors could be missed, as could a weak one to a uniform strain.", "The Debye temperature is that of a Debye spectrum with the same mean frequency, and can lie far from the usual one, which rests on the sound waves.", "Wavevectors q are in the reciprocal axes of the conventional cell.", "The remaining notes are on the crystal's structure and ground state.", "In a crystal of molecules, the gap in r²SCAN+rVV10 was typically 35 to 45% narrower than by G₀W₀ in our tests."], "caution": "Some of these results are doubtful; see the notes after them.", "structure": {"cell": {"a": 14.022, "b": 13.737, "c": 4}, "sites": [["B", "4c", 0.0562, 0.25, 0.0559], ["B", "8d", 0.0749, 0.6599, 0.2123], ["N", "4c", 0.382, 0.25, 0.7984], ["N", "8d", 0.0124, 0.1606, 0.9674], ["H", "4c", 0.3195, 0.25, 0.9255], ["H", "8d", 0.0444, 0.0971, 0.0312], ["Br", "4c", 0.1752, 0.25, 0.3085], ["Br", "8d", 0.1363, 0.5394, 0.3443]], "relaxed_in": "r²SCAN+rVV10", "starting_structure": "a measured one from the Crystallography Open Database"}, "values": {"has_imaginary_modes": null, "highest_frequency_cm-1": 3539, "optical_frequencies_at_gamma_cm-1": [14, 25, 28, 29, 33, 33, 36, 36, 37, 37, 40, 43, 43, 46, 48, 52, 59, 60, 62, 63, 66, 99, 100, 105, 107, 107, 108, 108, 110, 111, 114, 119, 120, 155, 156, 158, 158, 162, 162, 174, 174, 218, 219, 220, 220, 312, 313, 313, 314, 314, 316, 317, 318, 342, 344, 347, 347, 521, 522, 522, 522, 522, 523, 527, 528, 621, 622, 622, 622, 663, 664, 665, 667, 667, 671, 674, 677, 696, 697, 708, 710, 712, 716, 720, 726, 757, 758, 763, 763, 863, 865, 867, 868, 1048, 1049, 1051, 1052, 1052, 1054, 1054, 1058, 1078, 1079, 1083, 1088, 1261, 1262, 1271, 1272, 1306, 1306, 1308, 1308, 1355, 1357, 1363, 1365, 1368, 1368, 1372, 1374, 1436, 1441, 1448, 1455, 1460, 1465, 1489, 1493, 3520, 3520, 3521, 3522, 3523, 3524, 3525, 3527, 3527, 3533, 3534, 3537], "highest_longitudinal_frequency_at_gamma_cm-1": 3539, "frequencies_at_zone_boundary_cm-1": {"q = (1/2, 0, 0)": [11, 11, 19, 19, 25, 25, 30, 30, 32, 32, 35, 35, 38, 38, 43, 43, 47, 47, 57, 57, 62, 62, 63, 63, 102, 102, 104, 104, 106, 106, 110, 110, 113, 113, 120, 120, 155, 155, 158, 158, 168, 168, 168, 168, 219, 219, 220, 220, 312, 312, 314, 314, 315, 315, 319, 319, 343, 343, 347, 347, 522, 522, 523, 523, 524, 524, 525, 525, 622, 622, 623, 623, 663, 663, 668, 668, 668, 668, 676, 676, 697, 697, 709, 709, 714, 714, 722, 722, 760, 760, 762, 762, 864, 864, 868, 868, 1049, 1049, 1051, 1051, 1054, 1054, 1056, 1056, 1079, 1079, 1086, 1086, 1261, 1261, 1272, 1272, 1306, 1306, 1308, 1308, 1356, 1356, 1364, 1364, 1369, 1369, 1373, 1373, 1446, 1446, 1447, 1447, 1482, 1482, 1492, 1492, 3521, 3521, 3521, 3521, 3524, 3524, 3525, 3525, 3533, 3533, 3538, 3538], "q = (0, 1/2, 0)": [12, 12, 16, 16, 29, 29, 30, 30, 33, 33, 35, 35, 40, 40, 41, 41, 49, 49, 53, 53, 60, 60, 66, 66, 100, 100, 107, 107, 108, 108, 108, 108, 116, 116, 116, 116, 157, 157, 157, 157, 162, 162, 174, 174, 219, 219, 220, 220, 313, 313, 314, 314, 316, 316, 317, 317, 345, 345, 346, 346, 521, 521, 522, 522, 523, 523, 527, 527, 622, 622, 622, 622, 662, 662, 666, 666, 673, 673, 677, 677, 701, 701, 701, 701, 718, 718, 722, 722, 758, 758, 763, 763, 865, 865, 867, 867, 1050, 1050, 1051, 1051, 1054, 1054, 1058, 1058, 1081, 1081, 1083, 1083, 1266, 1266, 1266, 1266, 1307, 1307, 1307, 1307, 1362, 1362, 1363, 1363, 1368, 1368, 1370, 1370, 1442, 1442, 1458, 1458, 1478, 1478, 1497, 1497, 3521, 3521, 3521, 3521, 3525, 3525, 3527, 3527, 3533, 3533, 3536, 3536], "q = (1/2, 1/2, 0)": [20, 20, 20, 20, 27, 27, 27, 27, 32, 32, 32, 32, 40, 40, 40, 40, 52, 52, 52, 52, 62, 62, 62, 62, 103, 103, 103, 103, 108, 108, 108, 108, 116, 116, 116, 116, 157, 157, 157, 157, 168, 168, 168, 168, 219, 219, 219, 219, 314, 314, 314, 314, 317, 317, 317, 317, 345, 345, 345, 345, 522, 522, 522, 522, 524, 524, 524, 524, 622, 622, 622, 622, 664, 664, 664, 664, 674, 674, 674, 674, 701, 701, 701, 701, 720, 720, 720, 720, 761, 761, 761, 761, 866, 866, 866, 866, 1050, 1050, 1050, 1050, 1056, 1056, 1056, 1056, 1082, 1082, 1082, 1082, 1266, 1266, 1266, 1266, 1307, 1307, 1307, 1307, 1362, 1362, 1362, 1362, 1369, 1369, 1369, 1369, 1451, 1451, 1451, 1451, 1486, 1486, 1486, 1486, 3521, 3521, 3521, 3521, 3525, 3525, 3525, 3525, 3535, 3535, 3535, 3535], "q = (0, 0, 1/2)": [25, 25, 38, 38, 40, 40, 43, 43, 49, 49, 50, 50, 61, 61, 61, 61, 65, 65, 69, 69, 81, 81, 83, 83, 105, 105, 108, 108, 109, 109, 113, 113, 117, 117, 121, 121, 142, 142, 144, 144, 154, 154, 155, 155, 220, 220, 220, 220, 312, 312, 313, 313, 315, 315, 317, 317, 343, 343, 348, 348, 514, 514, 516, 516, 525, 525, 529, 529, 640, 640, 640, 640, 659, 659, 663, 663, 664, 664, 669, 669, 714, 714, 722, 722, 728, 728, 740, 740, 764, 764, 769, 769, 864, 864, 868, 868, 1047, 1047, 1049, 1049, 1052, 1052, 1056, 1056, 1069, 1069, 1071, 1071, 1261, 1261, 1272, 1272, 1306, 1306, 1309, 1309, 1358, 1358, 1362, 1362, 1368, 1368, 1372, 1372, 1428, 1428, 1432, 1432, 1437, 1437, 1442, 1442, 3520, 3520, 3520, 3520, 3522, 3522, 3523, 3523, 3527, 3527, 3529, 3529], "q = (1/2, 0, 1/2)": [25, 25, 40, 40, 41, 41, 42, 42, 49, 49, 50, 50, 61, 61, 62, 62, 63, 63, 69, 69, 81, 81, 82, 82, 105, 105, 108, 108, 109, 109, 113, 113, 117, 117, 121, 121, 142, 142, 144, 144, 154, 154, 155, 155, 220, 220, 220, 220, 313, 313, 313, 313, 316, 316, 317, 317, 343, 343, 347, 347, 515, 515, 515, 515, 525, 525, 529, 529, 640, 640, 640, 640, 660, 660, 661, 661, 664, 664, 669, 669, 714, 714, 722, 722, 728, 728, 739, 739, 767, 767, 767, 767, 864, 864, 867, 867, 1047, 1047, 1049, 1049, 1052, 1052, 1056, 1056, 1069, 1069, 1071, 1071, 1262, 1262, 1272, 1272, 1306, 1306, 1309, 1309, 1358, 1358, 1362, 1362, 1368, 1368, 1372, 1372, 1428, 1428, 1432, 1432, 1437, 1437, 1442, 1442, 3520, 3520, 3520, 3520, 3522, 3522, 3523, 3523, 3527, 3527, 3528, 3528], "q = (0, 1/2, 1/2)": [33, 33, 38, 38, 40, 40, 42, 42, 46, 46, 50, 50, 60, 60, 62, 62, 63, 63, 69, 69, 82, 82, 82, 82, 106, 106, 107, 107, 110, 110, 112, 112, 118, 118, 119, 119, 142, 142, 144, 144, 155, 155, 155, 155, 220, 220, 220, 220, 312, 312, 313, 313, 316, 316, 317, 317, 344, 344, 346, 346, 514, 514, 515, 515, 527, 527, 527, 527, 640, 640, 640, 640, 659, 659, 663, 663, 667, 667, 667, 667, 716, 716, 716, 716, 734, 734, 738, 738, 764, 764, 769, 769, 865, 865, 867, 867, 1047, 1047, 1048, 1048, 1054, 1054, 1054, 1054, 1070, 1070, 1070, 1070, 1267, 1267, 1267, 1267, 1307, 1307, 1307, 1307, 1365, 1365, 1365, 1365, 1366, 1366, 1366, 1366, 1429, 1429, 1430, 1430, 1439, 1439, 1441, 1441, 3520, 3520, 3520, 3520, 3522, 3522, 3523, 3523, 3527, 3527, 3528, 3528], "q = (1/2, 1/2, 1/2)": [36, 36, 36, 36, 41, 41, 41, 41, 48, 48, 48, 48, 62, 62, 62, 62, 66, 66, 66, 66, 82, 82, 82, 82, 107, 107, 107, 107, 111, 111, 111, 111, 119, 119, 119, 119, 143, 143, 143, 143, 155, 155, 155, 155, 220, 220, 220, 220, 313, 313, 313, 313, 316, 316, 316, 316, 345, 345, 345, 345, 515, 515, 515, 515, 527, 527, 527, 527, 640, 640, 640, 640, 661, 661, 661, 661, 667, 667, 667, 667, 716, 716, 716, 716, 735, 735, 735, 735, 767, 767, 767, 767, 866, 866, 866, 866, 1047, 1047, 1047, 1047, 1054, 1054, 1054, 1054, 1070, 1070, 1070, 1070, 1267, 1267, 1267, 1267, 1307, 1307, 1307, 1307, 1365, 1365, 1365, 1365, 1366, 1366, 1366, 1366, 1430, 1430, 1430, 1430, 1440, 1440, 1440, 1440, 3520, 3520, 3520, 3520, 3522, 3522, 3522, 3522, 3528, 3528, 3528, 3528]}, "dispersion_cm-1": {"(ζ, 0, 0)": {"ζ = 0": [0, 0, 0, 14, 25, 28, 29, 33, 33, 36, 36, 37, 37, 40, 43, 43, 46, "…", 3527, 3530, 3534, 3537, 3539], "ζ = 1/4*": [6, 10, 13, 14, 25, 27, 29, 29, 33, 35, 35, 37, 39, 39, 39, "…", 3526, 3531, 3534, 3537, 3539], "ζ = 1/2": [11, 11, 19, 19, 25, 25, 30, 30, 32, 32, 35, 35, 38, 38, 43, 43, 47, 47, 57, 57, 62, 62, 63, 63, 102, 102, 104, 104, 106, 106, "…", 3521, 3521, 3524, 3524, 3525, 3525, 3533, 3533, 3538, 3538]}, "(0, ζ, 0)": {"ζ = 0": [0, 0, 0, 14, 25, 28, 29, 33, 33, 36, 36, 37, 37, 40, 43, 43, 46, "…", 3527, 3533, 3534, 3534, 3537], "ζ = 1/4*": [6, 7, 18, 18, 23, 23, 32, 32, 33, 35, 36, 36, 37, 37, 42, "…", 3527, 3533, 3534, 3535, 3537], "ζ = 1/2": [13, 13, 16, 16, 29, 29, 30, 30, 33, 33, 35, 35, 40, 40, 41, 41, 49, 49, 53, 53, 60, 60, 66, 66, 100, 100, 107, 107, 108, 108, "…", 3521, 3521, 3525, 3525, 3527, 3527, 3533, 3533, 3536, 3536]}, "(0, 0, ζ)": {"ζ = 0": [0, 0, 0, 14, 25, 28, 29, 33, 33, 36, 36, 37, 37, 40, 43, 43, 46, "…", 3527, 3527, 3533, 3534, 3537], "ζ = 1/4*": [19, 23, 30, 35, 36, 39, 41, 42, 42, 45, 46, 47, 48, 50, 50, "…", 3524, 3526, 3527, 3527, 3532, 3532], "ζ = 1/2": [25, 25, 38, 38, 39, 39, 43, 43, 49, 49, 50, 50, 61, 61, 61, 61, 65, 65, 69, 69, 81, 81, 83, 83, 105, 105, 108, 108, 109, 109, "…", 3520, 3520, 3522, 3522, 3523, 3523, 3527, 3527, 3529, 3529]}}, "density_of_states": {"bin_width_cm-1": 200, "percent_of_modes": [31, 11, 6, 17, 3, 8, 11, 6, 0, 0, 0, 0, 0, 0, 0, 0, 0, 8]}, "mean_frequency_cm-1": 838, "mean_frequency_by_element_cm-1": {"B": 806, "N": 698, "H": 1736, "Br": 110}, "debye_temperature_of_the_mean_frequency_K": 1607, "widest_gap_cm-1": 2019, "branch_groups": [{"branches": 24, "range_cm-1": [0, 83], "kinetic_energy_percent": {"Br": 87}}, {"branches": 12, "range_cm-1": [99, 121], "kinetic_energy_percent": {"Br": 65, "N": 22, "B": 12}}, {"branches": 8, "range_cm-1": [142, 174], "kinetic_energy_percent": {"N": 74, "B": 11, "H": 10}}, {"branches": 4, "range_cm-1": [218, 221], "kinetic_energy_percent": {"Br": 99}}, {"branches": 8, "range_cm-1": [312, 320], "kinetic_energy_percent": {"N": 46, "Br": 29, "B": 20}}, {"branches": 4, "range_cm-1": [342, 348], "kinetic_energy_percent": {"N": 45, "B": 38, "H": 12}}, {"branches": 8, "range_cm-1": [514, 529], "kinetic_energy_percent": {"B": 86}}, {"branches": 4, "range_cm-1": [621, 640], "kinetic_energy_percent": {"B": 65, "N": 33}}, {"branches": 8, "range_cm-1": [659, 679], "kinetic_energy_percent": {"B": 46, "N": 46}}, {"branches": 8, "range_cm-1": [696, 740], "kinetic_energy_percent": {"H": 84, "N": 15}}, {"branches": 4, "range_cm-1": [757, 784], "kinetic_energy_percent": {"H": 93}}, {"branches": 4, "range_cm-1": [863, 868], "kinetic_energy_percent": {"N": 91}}, {"branches": 8, "range_cm-1": [1046, 1058], "kinetic_energy_percent": {"H": 43, "B": 31, "N": 26}}, {"branches": 4, "range_cm-1": [1069, 1088], "kinetic_energy_percent": {"B": 93}}, {"branches": 4, "range_cm-1": [1261, 1273], "kinetic_energy_percent": {"H": 64, "B": 34}}, {"branches": 4, "range_cm-1": [1306, 1309], "kinetic_energy_percent": {"N": 51, "B": 26, "H": 23}}, {"branches": 8, "range_cm-1": [1355, 1374], "kinetic_energy_percent": {"B": 55, "H": 34, "N": 11}}, {"branches": 8, "range_cm-1": [1428, 1501], "kinetic_energy_percent": {"N": 44, "B": 35, "H": 21}}, {"branches": 12, "range_cm-1": [3520, 3539], "kinetic_energy_percent": {"H": 93}}], "zero_point_energy_meV_per_atom": 155.8, "vibrational_free_energy_meV_per_atom": {"50 K": 155, "100 K": 152, "200 K": 140, "298 K": 123, "600 K": 45, "1000 K": -102}, "vibrational_entropy_J_per_K_mol_atoms": {"50 K": 3.9, "100 K": 8.2, "200 K": 14.3, "298 K": 19.1, "600 K": 30.1, "1000 K": 40.3}, "isochoric_heat_capacity_J_per_K_mol_atoms": {"50 K": 4.9, "100 K": 7.4, "200 K": 10.6, "298 K": 13.2, "600 K": 18.4, "1000 K": 21.2}, "isochoric_specific_heat_at_298_K_J_per_g_K": 0.499, "mean_on_site_force_constant_N_per_m": {"B": 534, "N": 731, "H": 269, "Br": 114}, "rms_displacement_along_one_axis_at_298_K_Å": null, "rms_displacement_along_one_axis_at_0_K_Å": null, "rms_displacement_by_axis_at_298_K_Å": null}, "ground_state": {"method": "r²SCAN+rVV10", "program": "dft", "energy_above_hull_meV_per_atom": 70, "magnetic_order": "none"}, "notes_on_the_results": {"notes": ["For the interpolation, each force constant, apart from the dipoles' part, which is summed by Ewald's method, is shared among its pair's periodic images, with weights that fall as the seventh power of their distance, and the shares are then adjusted to meet Born and Huang's conditions of rotational invariance and zero stress. That leaves the modes at the superlattice's own wavevectors as they were calculated.", "The mode of 11 cm⁻¹ at q = (1/2, 0, 0) is within the calculation's noise of zero, and so might be imaginary.", "The zone's boundary is listed only where a wave doubles the cell. The softest mode there has 77% of its kinetic energy on Br and 13% on N, and moves the atoms mostly along b.", "A mode at Γ or on the zone's boundary is too soft, beside the calculation's noise, to be sure of its frequency or that it's real, so the displacements are unsettled and may be far off, and the sums at 50 to 200 K are less sure than the rest.", "The dispersion's lines are in the reciprocal axes of the conventional cell, and run from Γ up to the wave that doubles the primitive cell. A point with * is interpolated, which is least sure for the lowest branches, and can make a real mode imaginary, or an imaginary one real. At ζ = 0 the longitudinal modes have their shift for that direction. On a superlattice under 10 Å across, a low mode with * can be off by half or more, as one was in our test of HfVGe. Only the lowest and the highest modes are listed, and … stands for the rest."]}, "run_times": {"this_property": ["r²SCAN+rVV10 single point, 175 runs: from 8 s (48 atoms, 24 k-points) to 57 s (96 atoms, 12 k-points) on 16 vCPUs, summing to 85 min.", "r²SCAN DFPT permittivity and Born charges with their ground state (48 atoms, 12 k-points, further k-points of its own for the field's response): 33 s on 16 vCPUs (Intel Xeon).", "phonopy, phonon spectrum and thermal properties from given force constants (48 atoms): 9 s on 4 vCPUs (AMD EPYC).", "phonopy, phonon spectrum and thermal properties from given force constants (48 atoms): 3.1 min on 1 vCPU (Intel Xeon).", "phonopy, phonon density of states from given force constants (48 atoms): 24 s on 1 vCPU (Intel Xeon).", "phonopy, phonon dispersion from given force constants (48 atoms): 5 s on 1 vCPU (Intel Xeon).", "Together these used 23 vCPU-hours."]}}